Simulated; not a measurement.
{"formula": "Na4YNp3Se8", "space_group": "R-3m", "property": "effective masses", "method": {"name": "r²SCAN+rVV10 without spin–orbit coupling or phonons, as the bare bands' conductivity masses, averaged over each edge's carriers at 300 K", "program": "The DFT code and BoltzTraP2 26.3.1", "known_error": "We have no test on magnets or on f bands, whose masses depend strongly on the functional."}, "notes": ["A carrier's mass is the harmonic mean over directions.", "The distance to the next band is the least at one k-point, among the states within 0.1 eV of the edge.", "A density-of-states mass is that of one band with both spins which would hold as many carriers.", "Spin–orbit coupling splits a degenerate valence top, and can make the holes' density-of-states mass lighter.", "The moments are held in their order, which a real crystal may have lost at 300 K. Another order, even of nearly the same energy, can halve or double a heavy mass.", "The calculated cell is nearly 4 copies of a smaller one. That folds the bands, so the next band can be the same one, brought from another wavevector.", "In reality an actinide's 5f bands are much changed by spin–orbit coupling and by correlation, which are left out, so the figures for any edge that is made of them are only a rough guide.", "The remaining notes are on the crystal's structure and ground state.", "A partly filled 5f shell has several states in r²SCAN, and a calculation can end in one that is up to 0.1 eV per atom above the lowest, with another gap and another ranking of the magnetic orders.", "The ground state's moments on neptunium are the spins alone, without the orbital moments that spin–orbit coupling brings. The real moments on neptunium, and their order, may be quite different, or they may vanish.", "r²SCAN puts the filled 5f levels of neptunium too high and the empty ones too low, so the real gap may be much wider than r²SCAN's.", "r²SCAN+rVV10 can choose the wrong magnetic order, or give one to a crystal that really has none."], "caution": "Some of these results are doubtful; see the notes after them.", "values": {"electron_mass_mₑ": 0.48, "electron_masses_by_direction_mₑ": {"in the ab plane": 0.42, "along c": 0.7}, "electron_density_of_states_mass_mₑ": 0.63, "effective_density_of_conduction_states_at_300_K_per_cm3": 1.3e+19, "distance_to_the_next_conduction_band_of_its_spin_eV": 0.01, "distance_to_the_conduction_bottom_of_the_other_spin_eV": 0.42, "hole_mass_mₑ": 1.3, "hole_masses_by_direction_mₑ": {"in the ab plane": 0.89, "along c": 28}, "hole_density_of_states_mass_mₑ": 2.1, "effective_density_of_valence_states_at_300_K_per_cm3": 7.6e+19, "distance_to_the_next_valence_band_of_its_spin_eV": 0.0, "distance_to_the_valence_top_of_the_other_spin_eV": 1.69}, "structure": {"cell": {"a": 8.428, "c": 20.504}, "sites": [["Na", "3a", 0, 0, 0], ["Na", "9e", 0.5, 0, 0], ["Y", "3b", 0, 0, 0.5], ["Np", "9d", 0.5, 0, 0.5], ["Se", "6c", 0, 0, 0.246], ["Se", "18h", 0.1635, 0.8365, 0.5788]], "relaxed_in": "r²SCAN+rVV10", "starting_structure": "a calculated one from the Alexandria database"}, "ground_state": {"method": "r²SCAN+rVV10", "program": "dft", "energy_above_hull_meV_per_atom": 1, "magnetic_order": "ferromagnetic", "kind_of_order_is_decided_in_this_method": false}, "notes_on_the_results": {"notes": ["Two bands of one spin meet at the valence top, to within 5 meV.", "The gap of these bands, 0.69 eV, is well under HSE06's, 1.67, so their edges may be other states than the real ones, or have other shapes.", "The remaining notes are on the crystal's structure and ground state.", "The magnetic order is undecided, since the lowest states are too close to rank with confidence.", "The gap depends on the order: in r²SCAN+rVV10 and on the same k-points, another state, with opposed spins and no net moment, has a gap that is 0.15 eV wider."]}, "run_times": {"this_property": ["r²SCAN+rVV10 single point with band energies, 6 runs (16 atoms, 98 k-points, spin-polarised): from 5.2 min (bands at 19 k-points) to 11 min (bands at 320 k-points) on 16 vCPUs (Intel Xeon), summing to 48 min.", "BoltzTraP2, band interpolation and Boltzmann transport (16 atoms, 12 bands, 619 irreducible k-points): 14 s on 4 vCPUs (AMD EPYC).", "Together these used 13 vCPU-hours."]}}